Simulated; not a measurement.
{"formula": "CoAs3", "space_group": "Im-3", "property": "point defect", "of": {"defect": "Ge on As's site"}, "method": {"name": "r²SCAN supercell at one k-point, searched from several starting structures in PBEsol, corrected for its size, and set against HSE06's band edges", "program": "VASP 6.6.1, with our DFT code for the band edges and the permittivity, and pydefect 0.10.1 for the correction", "known_error": "Twenty-four acceptors' levels were 0.26 eV from measured ones on average, and mostly too deep; formation energies were 0.5 eV off for Schottky and Frenkel pairs, nearly all in halides, and a like calculation of neutral oxygen vacancies was 0.8 eV off."}, "notes": ["Charges from +1 to −1 were calculated, in a supercell of 64 atoms whose images lie 11.6 Å apart. There, at one mean-value k-point, away from Γ, VASP relaxed eight defect structures with PBEsol, and then, with r²SCAN, the best at each charge that the defect held. A relaxation stops, often at its first step in the second functional, once it is predicted to gain under 4 meV more in the first or 8 meV in the second, and that gain is counted. One that runs out of steps may have up to 50 meV left. The size correction (after Kumagai and Oba) uses a static permittivity of 24, from our DFT code's perturbation theory with r²SCAN. That functional gives this crystal a direct gap of only 0.18 eV, so the permittivity is a rough one, from a coarse k-mesh that avoids the points of high symmetry.", "This method can miss carriers that trap themselves on low-spin Co in its oxides, so it may miss one on Co here, and a shallow level may in truth be deep."], "caution": "The crystal's structure or ground state is in some doubt; see the notes after the results.", "structure": {"cell": {"a": 8.2}, "sites": [["Co", "8c", 0.25, 0.25, 0.25], ["As", "24g", 0, 0.1507, 0.3417]], "relaxed_in": "r²SCAN", "starting_structure": "a measured one from the Crystallography Open Database"}, "values": {"host_band_gap_eV": 0.61, "stable_charges": [0, -1], "transition_levels": [{"charges": "0/-1", "above_valence_band_eV": 0.0, "below_conduction_band_eV": 0.61, "kind": "shallow acceptor"}], "formation_energy_with_fermi_level_at_valence_band_top_eV": {"0": -0.1, "-1": -0.1}, "formation_energy_with_fermi_level_in_mid_gap_eV": -0.4, "growth_for_these_energies": {"favours_the_defect": "most", "chemical_potentials_from_elements_at_0_K_eV": {"Ge": 0.0, "As": -0.31}, "in_equilibrium_with": ["elemental Ge", "solid CoAs₂ from the Materials Project"]}}, "ground_state": {"method": "r²SCAN", "program": "our DFT code", "energy_above_hull_meV_per_atom": 0, "magnetic_order": "none"}, "notes_on_the_results": {"notes": ["Aligned by the mean electrostatic potential, HSE06's valence-band top lies 0.06 eV below r²SCAN's, and its conduction-band bottom 0.41 eV above r²SCAN's, whose gap is 0.13 eV with the supercell's settings. Unless it is said below, a deep level stays put while those edges move, so its depth changes by that edge's shift.", "The level (0/−1) is shallow: no deeper state of its hole was found by a search that began in PBEsol, and a hydrogen-like model with a calculated band mass of 0.1 free-electron masses binds it by under 0.01 eV.", "At a charge of −1, it has 2 Co at 2.35 Å and 2 As at 2.48 to 2.59 Å, where As had 2 Co at 2.33 Å and 2 As at 2.47 to 2.60 Å.", "With so narrow a gap in r²SCAN the bands are far from parabolic, so the band mass is rough, and so is a shallow level's depth. Only the nearest neighbours are listed, so longer bonds may be left out. HSE06 may make the gap of a non-magnetic compound of Co far too wide, as it does pyrite's by over 1 eV, so levels may lie nearer one edge or both than is given. The edges' error also passes into the formation energies of charged states, and of those with a shallow or localised carrier.", "The remaining notes are on the crystal's structure and ground state.", "In r²SCAN, a gap as narrow as this crystal's is often half the real one, or less."]}, "run_times": {"this_property": ["Our DFT code, r²SCAN single point (16 atoms, 32 k-points): 14 s on 4 vCPUs (Intel Xeon Platinum 8175M).", "Our DFT code, HSE06 single point with band energies, 2 runs (16 atoms, 4×4×4 k-mesh): 55 s (bands at 2 k-points) and 2.3 min (bands at 1 k-point) on 16 vCPUs.", "Our DFT code, r²SCAN single point with band energies (16 atoms, 4×4×4 k-mesh, bands at 4 k-points): 8 s on 4 vCPUs (Intel Xeon 6975P-C).", "Our DFT code, r²SCAN DFPT permittivity and Born charges with their ground state (16 atoms, 3×3×3 k-mesh): 26 min on 4 vCPUs (Intel Xeon 6975P-C).", "Our DFT code, r²SCAN DFPT Γ-point phonons with their ground state (16 atoms, 3×3×3 k-mesh): 93 min on 4 vCPUs (Intel Xeon Platinum 8124M).", "pydefect, finite-size charge corrections, 7 runs: 2 to 3 s each on 4 vCPUs, summing to 16 s.", "Its runs, timed or not, include those on the perfect crystal, and any on an element, but not those behind its hull of competing phases."]}}